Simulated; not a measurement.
{"formula": "Li8ThSe6", "space_group": "R-3", "property": "elastic stiffness", "method": {"name": "r²SCAN, from the stresses under strains of about 1% with the atoms relaxed, at 0 K", "program": "dft", "known_error": "In our tests of r²SCAN on semiconductors and insulators without moments, the bulk modulus was typically 6% from the measured one (167 crystals), and the shear modulus 4%, mostly too high (57)."}, "notes": ["The constants are the independent ones, in Voigt's notation, with x along a and y in the plane of a and b.", "The first three moduli are a polycrystal's, as Hill's means of Reuss's and Voigt's bounds, and they give the sound speeds and the Debye temperature. The hydrostatic bulk modulus is a single crystal's, in the limit of zero pressure. The minimum conductivity is Cahill's estimate of what vibrations alone would carry in the same solid fully disordered, at high temperature, and isn't the crystal's.", "An elastically stable crystal can still have unstable vibrations.", "The values leave out spin–orbit coupling.", "The remaining notes are on the crystal's structure and ground state.", "The gap in r²SCAN is typically 20 to 30% too narrow, by our tests.", "With spin–orbit coupling a gap in r²SCAN is usually too narrow, so it needn't be nearer the real one than the gap without."], "structure": {"cell": {"a": 7.217, "c": 20.467}, "sites": [["Li", "6c", 0, 0, 0.3366], ["Li", "18f", 0.0059, 0.3469, 0.876], ["Th", "3a", 0, 0, 0], ["Se", "18f", 0.0034, 0.3406, 0.7486]], "relaxed_in": "r²SCAN", "starting_structure": "a calculated one from the Alexandria database"}, "values": {"bulk_modulus_GPa": 37.1, "shear_modulus_GPa": 22.7, "young_modulus_GPa": 56.6, "poisson_ratio": 0.25, "elastically_stable": true, "elastic_constants_GPa": {"C11": 62.7, "C12": 24.6, "C13": 20.7, "C33": 77.4, "C44": 25.4, "C14": 1.0, "C15": -2.4}, "density_g_per_cm3": 4.11, "hydrostatic_bulk_modulus_GPa": 37.0, "bulk_modulus_bounds_GPa": [37.0, 37.2], "shear_modulus_bounds_GPa": [22.3, 23.1], "universal_anisotropy_index": 0.19, "bulk_over_shear_modulus": 1.64, "young_moduli_along_x_y_z_GPa": [50.3, 50.3, 67.6], "linear_compressibilities_along_x_y_z_per_TPa": [9.61, 9.61, 7.78], "longitudinal_sound_speed_km_per_s": 4.05, "transverse_sound_speed_km_per_s": 2.35, "mean_sound_speed_km_per_s": 2.61, "debye_temperature_K": 284, "minimum_lattice_thermal_conductivity_W_per_m_K": 0.65}, "ground_state": {"method": "r²SCAN", "program": "dft", "energy_above_hull_meV_per_atom": 3, "magnetic_order": "none"}, "run_times": {"this_property": ["r²SCAN relaxation in a fixed cell for the elastic constants, 5 runs (15 atoms, 4×4×4 k-mesh): from 10 s (3 steps) to 26 s (4 steps) on 16 vCPUs (Intel Xeon), summing to 1.7 min."]}}